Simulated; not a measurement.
{"formula": "ZnPtSbO6", "space_group": "P-31c", "property": "magnetic moments under pressure", "method": {"name": "r²SCAN, from cells of slightly less and more volume with the shape and atoms relaxed, at 0 K", "program": "dft", "known_error": "In our tests of r²SCAN on three strongly magnetic metals, the net moment's fall with pressure was within 12% of the measured one in two of them, but three times too small in YFe₂, and in 29 crystals whose d ln m/d ln V was 1 or more, another meta-GGA found no magnetic order in half, and typically differed by a factor of two in the rest."}, "notes": ["The values leave out spin–orbit coupling.", "The remaining notes are on the crystal's structure and ground state.", "Without a U, r²SCAN can turn an insulating oxide or halide with moments into a metal.", "r²SCAN can give a metal moments that are too large, or that the real one lacks, and can choose the wrong order."], "caution": "The crystal's structure or ground state is in some doubt; see the notes after the results.", "values": {"log_moment_slope_with_log_volume": 0.19, "hydrostatic_bulk_modulus_GPa": 139}, "structure": {"cell": {"a": 5.179, "c": 8.751}, "sites": [["Zn", "2b", 0, 0, 0], ["Pt", "2c", "1/3", "2/3", 0.25], ["Sb", "2d", "2/3", "1/3", 0.25], ["O", "12i", 0.0022, 0.3493, 0.1299]], "relaxed_in": "r²SCAN", "starting_structure": "a calculated one from the Alexandria database"}, "ground_state": {"method": "r²SCAN", "program": "dft", "energy_above_hull_meV_per_atom": 104, "magnetic_order": "ferromagnetic"}, "notes_on_the_results": {"notes": ["With 2% less and more volume (steps of 0.02 in ln V), and the shape and atoms relaxed, in the same magnetic order, the pressure changes by +2.92 and −2.64 GPa, which is a bulk modulus of 139 GPa. Each 1% of volume changes a by 0.17% and c by 0.67%.", "The integral of the spin density's size, which is 0.12 μB per atom, changes by −0.45% when squeezed and by +0.30% when stretched, so d ln m/d ln V is 0.19. The net moment changes by −0.003 and +0.002 μB per formula unit.", "The remaining notes are on the crystal's structure and ground state.", "The Pt ions lie on a symmetry axis and, by a rough count from the net moment, may have their d level partly filled. Uniform strains that split it led to no clearly lower state, but no run started from a Jahn–Teller distortion that alternates from ion to ion. So r²SCAN could have missed a gap that needs such a distortion, or an order of the orbitals or charges.", "Spin–orbit coupling takes the ground state's density of states at the Fermi level from 0.34 to 0.55 per eV per atom. So large a change may come from a sharp peak, and is then unreliable.", "Spin–orbit coupling takes the ground state's largest spin moment from 0.24 to 0.13 μB."]}, "run_times": {"this_property": ["r²SCAN relaxation in a fixed cell, 5 runs (18 atoms, 600 k-points, spin-polarised): from 21 s (2 steps) to 55 s (4 steps) on 16 vCPUs (AMD EPYC), summing to 2.6 min."]}}